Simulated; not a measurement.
{"material": "amorphous SiO₂/largely crystalline HfO₂ with an oxide layer of Be, at 3.6×10¹⁴ cations/cm²", "family": "thinner and thicker dipole layers between amorphous silica and largely crystalline hafnia", "design": {"dopant": "Be", "codopant": null, "share": 50, "cations": 4}, "added_cations_1e14_per_cm2": {"Be": 3.63}, "method": "Learned potentials made this structure. NEP89 quenched the two films, and PET-MAD relaxed them, and then, with every mass set to 25 u, melted the middle of the stack at 5000 K, held it at 3200 K for 4.5 ps, cooled it to 1400 K in 9 ps and then to 100 K, and relaxed it. r²SCAN at 500 eV (PAW, Γ point, dipole correction) then relaxed it for up to 12 steps, towards 0.12 eV/Å. Atoms tagged 0 stayed where the potentials put them, and those tagged 2 moved as one body. The undoped stacks' and crystalline oxides' values were calculated beforehand in the DFT code, with the same PAW files. A threshold shift is the vacuum step of a blank, which is the same stack with a layer of HfO₂, less this stack's. The blank's layer has as many cations as this one. What HSE06 adds to the blank is taken from a blank with eight. No cell was tested for whether bonds still join the silica to the hafnia.", "check_against_measurements": "At this dose the method failed its check. With La, Al and Y, mean shifts from the blank were 0.165 V off, where predicting no shift gives 0.166, though the three came out in the measured order. From the stack with no layer, which wasn't the check's zero, they were 0.05 V off. The measured values were interpolated or scaled from other doses, and the other elements and quantities are unchecked at this one. No measured shift was compared for Be.", "limits": "There is no silicon channel, gate metal or fixed charge, and the layer was put at the interface by hand. The potentials have no explicit long-range electrostatics. PET-MAD's energies favour large dipoles more than r²SCAN's do, so it probably exaggerates differences between layers. The slab's free faces can set its gap. The melt's height is fixed by an assumed volume for each oxide, which the added thickness mostly repeats.", "note": "This is one small glass. Its step scatters from glass to glass by 0.6 to 1.2 V, depending on the layer, so only the mean of many is a prediction. A state's shares are as the DFT code divides it among the atoms, and another division would give other shares.", "zero_of_the_shifts": "The blank only adds HfO₂ to HfO₂, which should shift nothing, yet its vacuum step lies 0.21 ± 0.05 V from that of the stack with no layer, for an unknown cause. So the zero of these shifts is unsure by about that much, and those from the blank were mostly more negative than the measured ones.", "threshold_shift_of_all_cells_V": {"mean": 0.007, "standard_error": 0.064, "cells": 128, "mean_from_the_stack_with_no_layer": 0.22}, "r2SCAN": {"vacuum_step_hafnia_less_silica_eV": -1.908, "slab_gap_eV": 4.122, "highest_filled_state_shares": {"O": 0.95, "Si": 0.03, "Hf": 0.01, "Be": 0.01}, "lowest_empty_state_shares": {"O": 0.38, "Si": 0.0, "Hf": 0.61, "Be": 0.0}, "threshold_shift_V": -0.172, "largest_force_left_eV_per_angstrom": 0.112, "dopants": {"Be": {"effective_coordination_number": 2.89, "oxygen_bond_angstrom": 1.549, "share_of_its_oxygens_on_Si": 0.7, "share_of_its_oxygens_on_Hf": 0.4}}, "Si_O_Si_bridges": 45, "oxygens_on_one_Si": 8, "O_O_bonds": 0}, "structure_from_the_learned_potentials": {"cell_angstrom": [10.5, 10.5, 27.0], "elements": "O O O O O Si O Si O O O O Si O Si O Si O Si O O O O Si O Si Si Si O Si O O O Si O Si Si O Si Si O O Si O O Si O Si O O O O O O O Si Si O O O O Si O O O O O O Si O O Si O Hf O O O O Hf Hf O O Hf O O Hf O O Hf O Hf O O O O O Hf O Hf O O O O O O O Hf O O O Hf Hf Hf O O Hf O Hf Hf O O O Hf Hf Hf O O O O O O Hf Hf Hf O O Hf O O O O O O Hf O O O Be O Be Be Be", "tags": "00010111010101100110000000010110111000000010110111001100010111111011110112222121121122112121222212112222122121122112121222111122211211121111121211111111", "positions_angstrom": [[1.98, 3.914, 7.882], [7.871, 2.614, 8.0], [5.545, 5.747, 6.504], [4.782, 8.112, 10.273], [4.013, 0.08, 5.924], [1.731, 1.666, 12.722], [3.502, 4.701, 10.677], [0.824, 4.363, 11.626], [9.98, 6.447, 5.122], [8.176, 3.162, 10.562], [4.756, 4.007, 8.271], [5.606, 0.264, 11.371], [0.583, 4.335, 8.611], [7.075, 9.204, 10.094], [3.736, 8.136, 11.542], [0.914, 9.46, 8.861], [7.845, 2.907, 6.385], [1.743, 5.455, 12.431], [1.358, 9.487, 10.404], [8.814, 4.104, 5.864], [8.344, 1.584, 5.549], [6.611, 7.559, 8.181], [1.002, 4.284, 5.468], [5.262, 9.753, 6.54], [1.362, 9.98, 6.348], [8.335, 0.04, 6.072], [10.143, 5.045, 5.962], [9.681, 0.392, 11.486], [5.351, 8.254, 5.916], [3.008, 3.641, 14.631], [2.16, 0.396, 10.708], [2.798, 0.661, 8.175], [7.399, 4.754, 12.589], [6.91, 9.804, 11.603], [3.571, 1.485, 12.607], [9.176, 7.733, 5.76], [5.084, 4.227, 6.702], [10.095, 8.07, 7.057], [2.203, 3.553, 6.294], [0.196, 9.522, 7.413], [6.27, 3.27, 6.134], [4.989, 9.603, 8.127], [4.86, 1.638, 11.639], [9.394, 0.018, 7.327], [8.204, 0.149, 12.097], [4.584, 3.88, 9.832], [2.123, 1.965, 5.989], [3.326, 5.289, 12.197], [6.666, 8.787, 12.842], [5.985, 4.443, 10.383], [6.756, 10.362, 6.411], [8.835, 9.25, 5.143], [4.036, 6.705, 12.288], [2.267, 8.214, 10.814], [10.26, 2.956, 8.784], [2.582, 0.539, 6.576], [6.294, 7.138, 6.634], [10.476, 9.495, 11.26], [7.734, 7.048, 5.953], [3.809, 4.233, 13.368], [9.325, 0.996, 9.996], [6.958, 3.729, 11.435], [3.662, 2.57, 15.776], [9.959, 4.34, 12.407], [4.26, 2.238, 10.177], [10.331, 5.324, 7.565], [6.01, 2.632, 12.176], [0.715, 4.934, 10.091], [8.861, 2.384, 9.306], [1.742, 2.726, 14.156], [3.7, 4.014, 5.886], [5.842, 8.629, 9.173], [2.078, 0.358, 13.953], [1.758, 7.35, 20.35], [5.256, 0.667, 21.878], [0.008, 0.981, 20.052], [5.254, 3.474, 21.816], [1.846, 4.985, 18.152], [8.759, 2.1, 20.345], [5.013, 0.991, 16.376], [5.725, 5.529, 14.767], [1.756, 0.668, 21.873], [3.36, 3.679, 17.742], [6.897, 1.984, 16.396], [5.259, 8.728, 21.824], [5.259, 7.352, 20.354], [0.099, 7.602, 16.103], [4.998, 0.227, 14.507], [3.509, 10.016, 21.449], [1.761, 7.884, 18.127], [0.009, 10.018, 21.448], [5.465, 9.637, 16.815], [3.507, 0.982, 20.058], [8.758, 5.915, 21.875], [5.253, 5.914, 21.878], [7.012, 8.76, 19.873], [1.628, 1.053, 15.785], [0.007, 6.234, 20.056], [10.276, 8.895, 17.787], [5.187, 7.451, 18.276], [1.756, 5.914, 21.871], [3.507, 6.235, 20.055], [1.754, 3.475, 21.811], [7.007, 6.235, 20.063], [3.551, 7.26, 16.3], [3.501, 3.504, 19.86], [0.005, 4.764, 21.44], [3.094, 0.101, 16.861], [0.007, 8.755, 19.87], [10.339, 5.144, 16.592], [0.123, 3.566, 17.741], [3.504, 4.764, 21.442], [5.256, 2.1, 20.349], [8.758, 2.678, 18.129], [2.628, 4.744, 15.761], [7.009, 10.018, 21.454], [5.043, 2.238, 18.176], [1.756, 2.099, 20.342], [8.816, 6.512, 16.239], [1.761, 8.726, 21.819], [8.756, 3.476, 21.814], [0.002, 3.506, 19.857], [1.637, 6.376, 16.658], [5.565, 6.345, 16.503], [8.846, 0.982, 16.525], [8.012, 10.351, 15.13], [7.006, 3.509, 19.863], [7.008, 0.985, 20.064], [8.759, 8.727, 21.827], [10.434, 2.29, 16.169], [0.241, 10.288, 16.309], [7.006, 4.765, 21.447], [6.814, 3.48, 17.768], [3.781, 8.736, 17.703], [8.965, 7.435, 18.131], [8.762, 0.668, 21.875], [6.5, 9.268, 14.756], [7.454, 5.22, 17.055], [5.064, 4.697, 17.589], [3.837, 9.22, 12.682], [8.874, 10.306, 18.032], [3.516, 8.758, 19.868], [7.055, 7.639, 15.85], [8.759, 7.354, 20.355], [0.115, 1.221, 12.531], [1.781, 2.333, 18.042], [1.639, 2.942, 11.622], [2.926, 1.085, 9.563], [8.472, 5.803, 14.372], [8.883, 5.009, 13.113], [6.96, 5.438, 13.955], [3.656, 10.49, 13.485]]}, "structure_after_r2SCAN": {"cell_angstrom": [10.5, 10.5, 27.0], "elements": "O O O O O Si O Si O O O O Si O Si O Si O Si O O O O Si O Si Si Si O Si O O O Si O Si Si O Si Si O O Si O O Si O Si O O O O O O O Si Si O O O O Si O O O O O O Si O O Si O Hf O O O O Hf Hf O O Hf O O Hf O O Hf O Hf O O O O O Hf O Hf O O O O O O O Hf O O O Hf Hf Hf O O Hf O Hf Hf O O O Hf Hf Hf O O O O O O Hf Hf Hf O O Hf O O O O O O Hf O O O Be O Be Be Be", "tags": "00010111010101100110000000010110111000000010110111001100010111111011110112222121121122112121222212112222122121122112121222111122211211121111121211111111", "positions_angstrom": [[1.98, 3.914, 7.882], [7.871, 2.614, 8.0], [5.545, 5.747, 6.504], [4.798, 8.127, 10.264], [4.013, 0.08, 5.924], [1.688, 1.641, 12.483], [3.462, 4.8, 10.565], [0.783, 4.388, 11.57], [9.98, 6.447, 5.122], [8.167, 3.118, 10.549], [4.756, 4.007, 8.271], [5.559, 0.284, 11.236], [0.583, 4.335, 8.611], [7.094, 9.238, 10.017], [3.745, 8.184, 11.517], [0.914, 9.46, 8.861], [7.845, 2.907, 6.385], [1.72, 5.462, 12.386], [1.298, 9.52, 10.411], [8.814, 4.104, 5.864], [8.344, 1.584, 5.549], [6.611, 7.559, 8.181], [1.002, 4.284, 5.468], [5.262, 9.753, 6.54], [1.362, 9.98, 6.348], [8.335, 0.04, 6.072], [10.143, 5.045, 5.962], [9.615, 0.408, 11.418], [5.351, 8.254, 5.916], [2.892, 3.709, 14.426], [2.034, 0.491, 10.734], [2.798, 0.661, 8.175], [7.381, 4.766, 12.5], [6.875, 9.844, 11.504], [3.529, 1.518, 12.488], [9.176, 7.733, 5.76], [5.084, 4.227, 6.702], [10.095, 8.07, 7.057], [2.203, 3.553, 6.294], [0.196, 9.522, 7.413], [6.27, 3.27, 6.134], [4.989, 9.603, 8.127], [4.845, 1.66, 11.574], [9.394, 0.018, 7.327], [8.132, 0.221, 12.02], [4.55, 3.911, 9.811], [2.123, 1.965, 5.989], [3.295, 5.335, 12.097], [6.619, 8.813, 12.717], [5.954, 4.432, 10.379], [6.756, 10.362, 6.411], [8.835, 9.25, 5.143], [3.989, 6.748, 12.249], [2.271, 8.3, 10.812], [10.26, 2.956, 8.784], [2.582, 0.539, 6.576], [6.294, 7.138, 6.634], [10.413, 9.497, 11.254], [7.734, 7.048, 5.953], [3.8, 4.231, 13.206], [9.303, 0.953, 9.906], [6.945, 3.701, 11.395], [3.543, 2.693, 15.6], [9.937, 4.363, 12.38], [4.212, 2.283, 10.146], [10.331, 5.324, 7.565], [6.007, 2.607, 12.152], [0.672, 5.006, 10.059], [8.86, 2.372, 9.28], [1.669, 2.753, 13.94], [3.7, 4.014, 5.886], [5.846, 8.636, 9.148], [2.001, 0.38, 13.77], [1.602, 7.522, 20.094], [5.099, 0.839, 21.622], [-0.149, 1.152, 19.795], [5.098, 3.646, 21.56], [1.702, 5.149, 17.888], [8.602, 2.272, 20.089], [4.888, 1.131, 16.2], [5.648, 5.706, 14.507], [1.599, 0.839, 21.617], [3.207, 3.834, 17.499], [6.76, 2.122, 16.17], [5.103, 8.899, 21.568], [5.102, 7.523, 20.098], [-0.058, 7.76, 15.861], [4.932, 0.399, 14.331], [3.352, 10.188, 21.193], [1.606, 8.015, 17.877], [-0.147, 10.19, 21.191], [5.318, 9.768, 16.615], [3.351, 1.154, 19.802], [8.602, 6.087, 21.619], [5.097, 6.086, 21.621], [6.855, 8.931, 19.616], [1.49, 1.173, 15.56], [-0.149, 6.406, 19.799], [10.124, 9.048, 17.538], [5.015, 7.586, 18.024], [1.6, 6.086, 21.615], [3.351, 6.406, 19.799], [1.598, 3.646, 21.554], [6.851, 6.407, 19.806], [3.401, 7.395, 16.035], [3.345, 3.676, 19.604], [-0.151, 4.935, 21.184], [2.953, 0.239, 16.655], [-0.149, 8.926, 19.613], [10.179, 5.3, 16.362], [-0.028, 3.715, 17.479], [3.347, 4.936, 21.185], [5.1, 2.272, 20.092], [8.616, 2.823, 17.883], [2.452, 4.85, 15.493], [6.852, 10.189, 21.197], [4.905, 2.395, 17.951], [1.6, 2.271, 20.086], [8.66, 6.675, 16.02], [1.604, 8.897, 21.563], [8.6, 3.648, 21.558], [-0.154, 3.677, 19.601], [1.479, 6.516, 16.386], [5.4, 6.482, 16.245], [8.706, 1.142, 16.295], [7.89, 10.46, 14.938], [6.849, 3.68, 19.606], [6.851, 1.157, 19.808], [8.603, 8.898, 21.571], [10.302, 2.443, 15.918], [0.093, 10.434, 16.07], [6.849, 4.937, 21.19], [6.67, 3.63, 17.52], [3.611, 8.864, 17.453], [8.807, 7.607, 17.902], [8.606, 0.84, 21.619], [6.368, 9.397, 14.59], [7.32, 5.351, 16.809], [4.918, 4.828, 17.308], [3.859, 9.252, 12.674], [8.733, 10.469, 17.799], [3.36, 8.93, 19.612], [6.905, 7.785, 15.682], [8.602, 7.525, 20.099], [0.036, 1.292, 12.408], [1.634, 2.486, 17.794], [1.595, 2.972, 11.447], [2.849, 1.148, 9.55], [8.402, 6.037, 14.132], [8.844, 5.101, 12.986], [6.906, 5.629, 13.728], [3.594, 10.572, 13.374]]}, "run_times": ["melt and quench of 2 cells with the learned potential PET-MAD, 64 runs (152 atoms): 2,042 to 4,110 s each on 4 vCPUs (AMD EPYC, Intel Xeon).", "r²SCAN relaxation, 128 runs (152 atoms): 95 to 919 s each on 16 vCPUs (AMD EPYC, Intel Xeon).", "HSE06 single point, 4 runs (152 atoms): 384 to 696 s each on 16 vCPUs (AMD EPYC, Intel Xeon)."]}